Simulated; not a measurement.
{"material": "amorphous Lu₀.₆Sr₀.₄O₀.₇₉N₀.₃₄ on GaN", "family": "amorphous insulators on GaN and silicon carbide", "design": {"channel": "GaN", "host": "Lu", "guest": "Sr", "share": 0.4, "nitrogen": 0.3}, "what": "one cell of amorphous Lu₀.₆Sr₀.₄O₀.₇₉N₀.₃₄", "formula": "Lu28Sr19N16O37", "method": "Quenched from the melt with the learned potential PET-MAD, which also gave the vibrations, and relaxed with its cell in r²SCAN (our DFT code). The gap with vibrations is from one snapshot, so its difference from the gap at rest is noisy. A gap is at Γ. It passes over one filled level for every 20 anions, and up to as many empty ones that are spread over fewer than ten atoms. The optical permittivity is from r²SCAN in VASP.", "check_against_measurements": {"summary": "Barriers for holes were compared with 18 photoemission values from three groups, mostly of simple oxides on GaN. A change of insulator within one group's values was 0.63 eV off, against 1.03 eV for predicting no change, but among the metal oxides alone it was hardly better than predicting no change. Barriers for electrons failed the same check (1.6 eV off, no better than no change), and oxynitrides, the interface's own dipole and the other properties are unchecked.", "properties": {"barrier for holes": {"bar": "missed, with an error in a change of 0.63 eV, where 0.5 was allowed and predicting no change gives 1.03", "least_change_taken_as_resolved": "0.65 eV"}}, "failed": {"barrier for electrons": "an error in a change of 1.63 eV, against a bar of 0.50 and 1.60 for predicting no change"}}, "known_limit": "Against 12 measured cases on GaN and SiC, ten of this method's conduction edges were within about 0.8 eV, as often high as low. MgO's was about 3 eV too low, and that of an oxide of Al and Ti 1.5 eV too high. So a change in the barrier for electrons between insulators was no better than predicting none.", "caveats": ["By our own rule, a cell is partly crystallised if its cations' strongest Bragg peak is over half a perfect crystal's. Glassy ones have 0.15 to 0.4 of it, and some lie between.", "The hybrid's gaps of these glasses can miss those of real films by about 2 eV either way. Silica's is 9.9 eV against a measured 8.9 (Afanas'ev and Stesmans, 2000), and MgO's barriers on GaN are 2.3 eV for holes and 0.1 for electrons, against a measured 1.2 and 2.8 (Supardan and colleagues, 2019)."], "quench_ps": 13.8, "partly_crystallised": false, "density_g_cm3": 7.195, "optical_permittivity_zz": 4.152, "gap_ev": {"r2scan": 1.817, "hse06": 2.536, "dielectric_dependent_pbe0": 3.181, "dielectric_dependent_pbe0_with_vibrations": 2.906}, "cations": {"Lu": {"anions_around": 4.964, "median_bond_angstrom": 2.214}, "Sr": {"anions_around": 5.526, "median_bond_angstrom": 2.553}}, "largest_force_left_ev_angstrom": 0.021, "structure_from_learned_potential": {"lattice_angstrom": [[12.043, 0.0, 0.0], [0.0, 12.043, 0.0], [0.0, 0.0, 12.043]], "sites_fractional": [["Lu", 0.7442, 0.7377, 0.8062], ["O", 0.493, 0.7554, 0.5227], ["N", 0.0295, 0.637, 0.2749], ["Sr", 0.3982, 0.5825, 0.2403], ["Lu", 0.5134, 0.2836, 0.6764], ["Lu", 0.6139, 0.3763, 0.209], ["Sr", 0.4044, 0.0743, 0.132], ["Lu", 0.2123, 0.9572, 0.2821], ["O", 0.2834, 0.9383, 0.5902], ["N", 0.5477, 0.2095, 0.2708], ["N", 0.1626, 0.1994, 0.8156], ["Lu", 0.9637, 0.8074, 0.283], ["N", 0.9472, 0.0885, 0.9521], ["Sr", 0.0839, 0.3923, 0.8901], ["N", 0.8317, 0.941, 0.2218], ["Lu", 0.5002, 0.7205, 0.7296], ["Lu", 0.1417, 0.0266, 0.5317], ["N", 0.0245, 0.8153, 0.0865], ["Lu", 0.9655, 0.7311, 0.921], ["Sr", 0.2864, 0.7604, 0.4909], ["O", 0.8731, 0.4266, 0.8279], ["O", 0.7698, 0.3995, 0.3039], ["Sr", 0.1779, 0.8206, 0.7271], ["O", 0.5824, 0.9244, 0.0991], ["Sr", 0.8556, 0.5567, 0.3915], ["Lu", 0.1073, 0.646, 0.1161], ["Sr", 0.6036, 0.9822, 0.9089], ["O", 0.5359, 0.7199, 0.2047], ["Lu", 0.9246, 0.0712, 0.3127], ["Lu", 0.1593, 0.2445, 0.3457], ["Lu", 0.4472, 0.8018, 0.06], ["O", 0.3775, 0.9436, 0.9737], ["Sr", 0.9586, 0.2913, 0.5487], ["O", 0.3257, 0.6652, 0.7328], ["Lu", 0.5114, 0.8183, 0.3519], ["Lu", 0.6664, 0.0638, 0.1963], ["O", 0.8415, 0.7615, 0.41], ["Lu", 0.3082, 0.1005, 0.8771], ["O", 0.4755, 0.4354, 0.0936], ["N", 0.5869, 0.9755, 0.3553], ["Lu", 0.517, 0.2518, 0.9404], ["N", 0.6327, 0.6059, 0.7289], ["O", 0.4686, 0.6968, 0.9184], ["N", 0.0614, 0.9366, 0.3819], ["O", 0.0015, 0.5778, 0.9912], ["Sr", 0.1325, 0.521, 0.3958], ["Lu", 0.1935, 0.8745, 0.0117], ["Sr", 0.6947, 0.2517, 0.4333], ["O", 0.6049, 0.3576, 0.824], ["N", 0.2838, 0.7231, 0.0855], ["Sr", 0.9623, 0.8016, 0.5668], ["Sr", 0.3974, 0.3557, 0.4185], ["Lu", 0.269, 0.5315, 0.6311], ["O", 0.5132, 0.166, 0.536], ["O", 0.0365, 0.9672, 0.6549], ["Lu", 0.3174, 0.3708, 0.0984], ["Lu", 0.2196, 0.2827, 0.6662], ["O", 0.8075, 0.1786, 0.2149], ["O", 0.6428, 0.3725, 0.5855], ["O", 0.2049, 0.0118, 0.1213], ["Sr", 0.7171, 0.7723, 0.1235], ["N", 0.912, 0.712, 0.7477], ["Sr", 0.1032, 0.173, 0.0529], ["O", 0.2307, 0.4887, 0.0028], ["O", 0.8462, 0.1207, 0.4609], ["O", 0.3232, 0.5605, 0.4581], ["Lu", 0.4676, 0.1021, 0.3835], ["O", 0.6261, 0.1458, 0.0248], ["Lu", 0.9917, 0.5579, 0.6811], ["Lu", 0.9107, 0.3214, 0.2278], ["O", 0.7608, 0.6379, 0.961], ["Lu", 0.9032, 0.9497, 0.0507], ["N", 0.1464, 0.2054, 0.5205], ["Lu", 0.2914, 0.6341, 0.9227], ["O", 0.803, 0.8553, 0.9439], ["N", 0.4684, 0.1417, 0.7992], ["O", 0.7115, 0.404, 0.0586], ["Lu", 0.8528, 0.4873, 0.9913], ["O", 0.2567, 0.378, 0.27], ["O", 0.8708, 0.4836, 0.5825], ["Sr", 0.4718, 0.9949, 0.6416], ["O", 0.11, 0.658, 0.5785], ["O", 0.6054, 0.8596, 0.7493], ["O", 0.0405, 0.1789, 0.2396], ["N", 0.3722, 0.3821, 0.6293], ["Sr", 0.8044, 0.2319, 0.9749], ["O", 0.9584, 0.3472, 0.0602], ["N", 0.344, 0.2205, 0.011], ["Lu", 0.7311, 0.4546, 0.7129], ["O", 0.1747, 0.9674, 0.8622], ["O", 0.0132, 0.3634, 0.3711], ["Lu", 0.0449, 0.0671, 0.8054], ["O", 0.5342, 0.473, 0.3377], ["O", 0.146, 0.73, 0.8955], ["N", 0.126, 0.4348, 0.6875], ["Sr", 0.5852, 0.5285, 0.9446], ["O", 0.3454, 0.8503, 0.3241], ["Sr", 0.7505, 0.9355, 0.4551], ["Sr", 0.542, 0.5489, 0.5227], ["O", 0.2922, 0.1071, 0.3305]]}, "structure_after_r2scan": {"lattice_angstrom": [[11.653, -0.308, 0.407], [-0.308, 12.198, 0.146], [0.407, 0.146, 12.007]], "sites_fractional": [["Lu", 0.7571, 0.7316, 0.8076], ["O", 0.5166, 0.7259, 0.5186], ["N", 0.0131, 0.6693, 0.3188], ["Sr", 0.4271, 0.556, 0.2631], ["Lu", 0.5079, 0.2798, 0.6729], ["Lu", 0.6266, 0.3468, 0.1966], ["Sr", 0.3861, 0.0864, 0.1402], ["Lu", 0.1797, 0.958, 0.2693], ["O", 0.2917, 0.9463, 0.5378], ["N", 0.5261, 0.1719, 0.269], ["N", 0.1753, 0.2058, 0.8149], ["Lu", 0.9207, 0.8262, 0.2839], ["N", 0.9512, 0.0731, 0.9314], ["Sr", 0.1122, 0.4155, 0.8979], ["N", 0.8153, 0.9611, 0.2142], ["Lu", 0.5273, 0.7254, 0.6907], ["Lu", 0.138, 0.0382, 0.5102], ["N", 0.9958, 0.8104, 0.0902], ["Lu", 0.9742, 0.7133, 0.9311], ["Sr", 0.3284, 0.7676, 0.4435], ["O", 0.8774, 0.4373, 0.8148], ["O", 0.7956, 0.4556, 0.1947], ["Sr", 0.1761, 0.8135, 0.7148], ["O", 0.575, 0.9282, 0.122], ["Sr", 0.8371, 0.5505, 0.3739], ["Lu", 0.0833, 0.6637, 0.1483], ["Sr", 0.5838, 0.9568, 0.917], ["O", 0.5259, 0.7312, 0.2619], ["Lu", 0.8986, 0.0782, 0.3238], ["Lu", 0.1404, 0.2538, 0.3401], ["Lu", 0.4225, 0.8211, 0.1388], ["O", 0.3741, 0.9418, 0.9944], ["Sr", 0.9327, 0.299, 0.5473], ["O", 0.3535, 0.6764, 0.751], ["Lu", 0.6188, 0.8157, 0.389], ["Lu", 0.6636, 0.0688, 0.1791], ["O", 0.7893, 0.7693, 0.4162], ["Lu", 0.3193, 0.1125, 0.8777], ["O", 0.4942, 0.4366, 0.1163], ["N", 0.5914, 0.9749, 0.4539], ["Lu", 0.5501, 0.2431, 0.9372], ["N", 0.643, 0.6049, 0.7236], ["O", 0.4903, 0.7059, 0.999], ["N", 0.0217, 0.9473, 0.381], ["O", 0.0047, 0.5659, 0.0157], ["Sr", 0.1252, 0.5292, 0.4183], ["Lu", 0.1924, 0.8831, 0.0038], ["Sr", 0.6602, 0.2033, 0.4383], ["O", 0.5989, 0.3618, 0.8069], ["N", 0.254, 0.7386, 0.1123], ["Sr", 0.9803, 0.7736, 0.533], ["Sr", 0.3937, 0.3113, 0.4113], ["Lu", 0.2842, 0.5495, 0.6345], ["O", 0.4614, 0.1672, 0.532], ["O", 0.0347, 0.959, 0.6422], ["Lu", 0.3325, 0.3761, 0.0919], ["Lu", 0.2136, 0.2967, 0.659], ["O", 0.7753, 0.2114, 0.2526], ["O", 0.6637, 0.3524, 0.5789], ["O", 0.1786, 0.02, 0.1109], ["Sr", 0.6756, 0.743, 0.0976], ["N", 0.9342, 0.7156, 0.752], ["Sr", 0.091, 0.1731, 0.0377], ["O", 0.2863, 0.4963, 0.9778], ["O", 0.8384, 0.1281, 0.4874], ["O", 0.3323, 0.563, 0.4504], ["Lu", 0.436, 0.047, 0.3933], ["O", 0.6579, 0.1241, 0.0072], ["Lu", 0.989, 0.5526, 0.6936], ["Lu", 0.9125, 0.3257, 0.2124], ["O", 0.761, 0.6203, 0.9569], ["Lu", 0.8824, 0.9418, 0.0384], ["N", 0.1275, 0.2192, 0.5203], ["Lu", 0.3157, 0.664, 0.9461], ["O", 0.7721, 0.8478, 0.9425], ["N", 0.4899, 0.1339, 0.7972], ["O", 0.6892, 0.3572, 0.0154], ["Lu", 0.8383, 0.4734, 0.0075], ["O", 0.2605, 0.3764, 0.2642], ["O", 0.8852, 0.5027, 0.5682], ["Sr", 0.4666, 0.9971, 0.6418], ["O", 0.1439, 0.6665, 0.5755], ["O", 0.6347, 0.8628, 0.7287], ["O", 0.0229, 0.1848, 0.2339], ["N", 0.3816, 0.3928, 0.6215], ["Sr", 0.8278, 0.2277, 0.9174], ["O", 0.9575, 0.3294, 0.0364], ["N", 0.367, 0.2308, 0.0063], ["Lu", 0.7326, 0.4546, 0.7053], ["O", 0.1988, 0.9692, 0.8415], ["O", 0.9939, 0.3756, 0.3603], ["Lu", 0.0644, 0.0604, 0.7883], ["O", 0.564, 0.4299, 0.3443], ["O", 0.1555, 0.737, 0.8989], ["N", 0.1342, 0.4494, 0.6913], ["Sr", 0.5646, 0.5219, 0.9303], ["O", 0.3537, 0.9111, 0.2879], ["Sr", 0.7725, 0.9576, 0.5735], ["Sr", 0.5431, 0.5192, 0.5184], ["O", 0.2471, 0.1057, 0.3388]]}, "run_times": ["r²SCAN and HSE06 on the channel's crystal in our DFT code (4 atoms): 11 s on 16 vCPUs (Intel Xeon).", "melt, quench and vibrations of the glass with PET-MAD, 6 runs (100 atoms): 1,639 to 1,878 s each on 4 vCPUs (AMD EPYC).", "r²SCAN relaxation of the glass in our DFT code, 6 runs (100 atoms): 464 to 709 s each on 16 vCPUs (AMD EPYC, Intel Xeon).", "levels of the glass in our DFT code, once with HSE06 and twice with dielectric-dependent PBE0, 6 runs (100 atoms): 553 to 1,160 s each on 16 vCPUs (AMD EPYC, Intel Xeon).", "melt and quench of the insulator on the channel with PET-MAD, 10 runs (282 atoms): 758 to 1,729 s each on 16 vCPUs (AMD EPYC, Intel Xeon).", "r²SCAN relaxation of the stack in our DFT code, 10 runs (372 atoms): 607 to 1,514 s each on 16 vCPUs (AMD EPYC, Intel Xeon)."]}